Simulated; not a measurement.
{"formula": "RhPd2Cu5", "space_group": "I4/mmm", "property": "electric field gradients and quadrupole couplings", "method": {"name": "r²SCAN", "program": "our DFT code", "known_error": "In our tests on 74 crystals, none a known magnet or with a U, 83 quadrupole couplings lay typically 10% from the measured ones, but small ones can be far off, and in four salts with nearly degenerate d orbitals Fe's Mössbauer splittings were mostly 1.6 to 3 times too large."}, "notes": ["The gradients are for atoms at rest. Vzz is the tensor's principal value of largest size. A coupling is the size of eQVzz/h, for the isotope's tabulated quadrupole moment Q (Stone, IAEA, INDC(NDS)-0833, 2021). A site's number counts its element's sites in the structure's order.", "The gradient at Pd is what is left of large parts that cancel. In our repeats of gradients over 0.3 × 10²¹ V/m² that passed our other checks, our DFT code's and VASP's sizes differed by over a quarter at 3 of 36 sites of Pd and 12 of 55 of Pt.", "The gradients are those of the magnetic state, whose order, uneven filling of the orbitals or slight distortion can give a site a gradient or an asymmetry that the structure's symmetry forbids. Where it makes a site's atoms differ, the largest is given. An NQR line leaves out the hyperfine field of that order, which would split it."], "caution": "Some of these results are doubtful; see the notes after them.", "values": {"sites": {"Rh": {"Vzz_1e21_V_per_m2": -0.5, "asymmetry": 0.0}, "Pd": {"Vzz_1e21_V_per_m2": 0.22, "asymmetry": 0.0, "isotope": "105Pd", "quadrupole_coupling_size_MHz": 3.57, "highest_NQR_line_MHz": 1.07}, "Cu1": {"Vzz_1e21_V_per_m2": 0.52, "asymmetry": 0.0, "Vzz_axis": "along c", "isotope": "63Cu", "quadrupole_coupling_size_MHz": 2.79, "highest_NQR_line_MHz": 1.39}, "Cu2": {"Vzz_1e21_V_per_m2": 0.54, "asymmetry": 0.91, "Vzz_axis": "at right angles to c", "isotope": "63Cu", "quadrupole_coupling_size_MHz": 2.87, "highest_NQR_line_MHz": 1.62}}}, "structure": {"cell": {"a": 4.187, "c": 11.603}, "sites": [["Rh", "2a", 0, 0, 0], ["Pd", "4e", 0, 0, 0.25], ["Cu", "2b", 0, 0, 0.5], ["Cu", "8g", 0, 0.5, 0.1192]], "relaxed_in": "r²SCAN", "starting_structure": "a calculated one from the Alexandria database"}, "ground_state": {"method": "r²SCAN", "program": "our DFT code", "energy_above_hull_meV_per_atom": 61, "magnetic_order": "ferromagnetic", "kind_of_order_is_decided_in_this_method": false}, "notes_on_the_results": {"notes": ["By Löwdin's projections, Cu1's d orbitals hold 9.81 electrons, and dxy + dx²−y² − (dxz + dyz)/2 − dz² is −0.01, with z along the axis of Vzz; Cu2's d orbitals hold 9.75 electrons, and dxy + dx²−y² − (dxz + dyz)/2 − dz² is +0.04, with z along the axis of Vzz. These counts move charge from anions to cations, so they compare only between sites with like neighbours, and to about 0.03 electron. A positive imbalance makes Vzz more positive, but uneven p orbitals, which aren't counted, often outweigh it.", "At Rh and Pd, a coarser mesh of k-points may change the gradient by up to a quarter, or by 0.04 × 10²¹ V/m² where it is small.", "Where the asymmetry is near 1, Vzz's sign and axis say little.", "The remaining notes are on the crystal's structure and ground state.", "The crystal's relaxation moved far from the starting structure.", "The magnetic order is undecided, since the lowest states are too close to rank with confidence. DFT often gives a metal weak moments that the real one lacks, so this one's may not be real."]}, "run_times": {"this_property": ["Our DFT code, r²SCAN single point with electric field gradients, 2 runs (8 atoms, spin-polarised): 44 s (1,944 k-points) and 71 s (4,000 k-points) on 16 vCPUs (AMD EPYC).", "Our DFT code, r²SCAN single point (8 atoms, 864 k-points, spin-polarised): 1.8 min on 4 vCPUs (Intel Xeon).", "Together these used 38 vCPU-minutes."]}}